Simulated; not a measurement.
{"formula": "MnCuAuZn", "space_group": "F-43m", "property": "Bader charges", "method": {"name": "r²SCAN, with Bader's analysis of the density", "program": "our DFT code", "known_error": "In our tests on over 100 crystals, our DFT code's and VASP's mean charges of an element differed by 0.01 e in the median, and by about 0.3 e at most, in perchlorates, where our DFT code's match a calculation with all the electrons."}, "notes": ["A Bader charge is not an oxidation state: in a salt it's usually smaller, and in an alloy it also counts how the atoms share the space.", "Our own script averages the atoms' charges, and gives any maximum of the density on a bond between two like atoms of a non-metal or metalloid to those atoms.", "Electrons between the atoms, as in an electride, count as an atom's unless the density has a maximum there.", "The values leave out spin–orbit coupling.", "The remaining notes are on the crystal's structure and ground state.", "r²SCAN can give a metal moments that are too large, or that the real one lacks, and can choose the wrong order."], "values": {"mean_charges_e": {"Mn": 0.75, "Cu": -0.03, "Au": -0.96, "Zn": 0.24}, "mean_basin_volumes_Å3": {"Mn": 11.9, "Cu": 12.6, "Au": 20.4, "Zn": 12.3}}, "structure": {"cell": {"a": 6.115}, "sites": [["Mn", "4a", 0, 0, 0], ["Cu", "4c", 0.25, 0.25, 0.25], ["Au", "4b", 0.5, 0.5, 0.5], ["Zn", "4d", 0.75, 0.75, 0.75]], "relaxed_in": "r²SCAN", "starting_structure": "a calculated one from the Open Quantum Materials Database"}, "ground_state": {"method": "r²SCAN", "program": "our DFT code", "energy_above_hull_meV_per_atom": 74, "magnetic_order": "ferromagnetic"}, "run_times": {"this_property": ["Our DFT code, r²SCAN single point with Bader charges (4 atoms, 15×15×15 k-mesh, spin-polarised): 93 s on 4 vCPUs (Intel Xeon)."]}}